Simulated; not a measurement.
{"formula": "NdAgP4O12", "space_group": "P2_1/c", "property": "refractive index and optical absorption", "method": {"name": "r²SCAN by independent particles, moved to HSE06's gap, without excitons, local fields, phonons or spin–orbit coupling", "program": "our DFT code", "known_error": "We have no test with 4f electrons held in the core, and in our tests on 54 other crystals with direct gaps over 1.2 eV, it missed the refractive index measured below the gap by 3% on average."}, "notes": ["The 4f electrons of Nd are held in the core, so every transition from or to them is missing, and the real crystal can absorb light below these onsets.", "The remaining notes are on the crystal's structure and ground state.", "Nd is calculated as trivalent, with its 4f electrons held in the core, so their moment and levels are left out. Its PAW file is pslibrary's, regenerated with an added f projector that was set by agreement with VASP.", "r²SCAN puts Cu's and Ag's filled d levels too high, so such a compound's gap is typically 0.8 to 1.5 eV too narrow, and can close."], "structure": {"cell": {"a": 7.275, "b": 13.174, "c": 12.279, "beta": 125.76}, "sites": [["Ag", "4e", 0.0658, 0.2254, 0.067], ["Nd", "4e", 0.4631, 0.2167, 0.9767], ["P", "4e", 0.0078, 0.5994, 0.2548], ["P", "4e", 0.1147, 0.6142, 0.7365], ["P", "4e", 0.3418, 0.6273, 0.1949], ["P", "4e", 0.4328, 0.0888, 0.6988], ["O", "4e", 0.0778, 0.514, 0.7931], ["O", "4e", 0.0967, 0.622, 0.1654], ["O", "4e", 0.0945, 0.1428, 0.8968], ["O", "4e", 0.1937, 0.6044, 0.4015], ["O", "4e", 0.1963, 0.1647, 0.2964], ["O", "4e", 0.2141, 0.6902, 0.8462], ["O", "4e", 0.2968, 0.5795, 0.7105], ["O", "4e", 0.3259, 0.7102, 0.1068], ["O", "4e", 0.3494, 0.1597, 0.584], ["O", "4e", 0.3549, 0.5225, 0.1344], ["O", "4e", 0.365, 0.1079, 0.7904], ["O", "4e", 0.4791, 0.1321, 0.1581]], "relaxed_in": "r²SCAN", "starting_structure": "a measured one from the Crystallography Open Database"}, "values": {"refractive_index_at_long_wavelengths": 1.64, "electronic_permittivity": 2.69, "refractive_index_at_589_nm": 1.65, "refractive_index_at_589_nm_by_polarisation": {"along b": 1.64, "along a": 1.65, "perpendicular to the ab plane": 1.67}, "birefringence_at_long_wavelengths": 0.035, "birefringence_at_589_nm": 0.036, "abbe_number": 74, "onset_of_direct_absorption_at_1_per_μm_eV": 6.98, "onset_above_band_gap_eV": 1.25, "onset_of_direct_absorption_at_10_per_μm_eV": 8.16, "direct_absorption_at_589_nm_per_μm": 0, "efficiency_of_an_ideal_solar_cell_0.5_μm_thick_by_direct_absorption_percent": 0.0}, "ground_state": {"method": "r²SCAN", "program": "our DFT code", "energy_above_hull_meV_per_atom": 0, "magnetic_order_without_4f_moments": "none"}, "notes_on_the_results": {"notes": ["Every transition is moved up by 1.41 eV, which makes the least direct gap 5.73 eV, as in HSE06. That is also its band gap.", "The transition across r²SCAN's least direct gap, at Γ, is forbidden or nearly so: its Kane energy 2|p|²/m is under 0.01 eV. The first transition at that point whose mean Kane energy is 1 eV or more lies 2.70 eV higher.", "Direct absorption that is under 1 per μm, but can still matter in a thick piece, begins at the least direct gap of 5.73 eV.", "Some polarisation reaches 1 per μm at 6.78 eV, and at 7.13 eV all of them do, a spread of 0.35 eV. The first polarisation lies at 47° from c and the last at 8° from a, 86° apart.", "Up to 13 eV, the mean ε₂, smoothed by 0.1 eV, has a peak of 3.3 at 12.3 eV.", "The onsets share the error of HSE06's gap. In our tests on crystals other than halides to which it gave 4 to 6 eV, HSE06 missed 14 measured band gaps by 0.4 eV on average, nearly always too narrow, and 28 edges of absorption by as much, either way."]}, "run_times": {"this_property": ["Our DFT code, HSE06 single point with band energies (72 atoms, 6 k-points, bands at 7 k-points): 11 min on 32 vCPUs (AMD EPYC).", "Our DFT code, r²SCAN single point with independent-particle optics (72 atoms, 24 k-points, 471 bands, k·p interpolation between the k-points): 1.9 min on 16 vCPUs (AMD EPYC).", "Our DFT code, r²SCAN single point with independent-particle optics (72 atoms, 24 k-points, 1 k-point for the optics, 140 empty bands): 73 s on 16 vCPUs (AMD EPYC).", "Together these used 6.6 vCPU-hours."]}}